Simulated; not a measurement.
{"formula": "CaPdTe", "space_group": "P6_3/mmc", "property": "band gap", "method": {"name": "HSE06, without phonons or spin–orbit coupling, but for the values that name the coupling", "program": "dft", "known_error": "In our tests on nine compounds of Pd, Pt or Ir without moments, none an oxide, fluoride or chloride, HSE06 missed the measured gap by 0.3 eV on average, either way."}, "notes": ["The change that spin–orbit coupling makes to the gap is from HSE06 made self-consistent with it."], "caution": "Some of these results are doubtful; see the notes after them.", "structure": {"cell": {"a": 4.58, "c": 7.959}, "sites": [["Ca", "2a", 0, 0, 0], ["Pd", "2c", "1/3", "2/3", 0.25], ["Te", "2d", "1/3", "2/3", 0.75]], "relaxed_in": "r²SCAN", "starting_structure": "a calculated one, made by putting other elements into a structure from the Materials Project or the Crystallography Open Database and relaxing it with the learned potential PET-OMat"}, "values": {"band_gap_eV": 0.23, "gap_type": "direct", "valence_top_at": "Γ", "conduction_bottom_at": "Γ", "least_direct_gap_eV": 0.23, "band_gap_with_spin_orbit_eV": 0.11, "least_direct_gap_with_spin_orbit_eV": 0.11}, "ground_state": {"method": "r²SCAN", "program": "dft", "energy_above_hull_meV_per_atom": 79, "band_gap_eV": 0.0, "band_gap_with_spin_orbit_eV": 0.0, "magnetic_order": "none"}, "notes_on_the_results": {"notes": ["In so narrow a gap the coupling may have inverted the bands, which this calculation doesn't check.", "The remaining notes are on the crystal's structure and ground state.", "The ground state's bands, in r²SCAN, touch or overlap only slightly, and that functional can close a real gap."]}, "run_times": {"this_property": ["HSE06 single point with band energies, 3 runs (6 atoms, 144 k-points): from 28 s (bands at 3 k-points) to 40 s (bands at 2 k-points) on 16 vCPUs (AMD EPYC), summing to 97 s.", "HSE06 single point (6 atoms, 144 k-points): 21 s on 16 vCPUs (AMD EPYC).", "HSE06+SOC single point with band energies, 3 runs (6 atoms, 144 k-points): from 3.3 min (bands at 1 k-point) to 3.6 min (bands at 3 k-points) on 16 vCPUs (AMD EPYC), summing to 10 min.", "Together these used 3.3 vCPU-hours."]}}